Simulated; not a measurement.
{"formula": "LaGa2Ge", "space_group": "P4/mmm", "property": "Bader charges", "method": {"name": "r²SCAN, with Bader's analysis of the density", "program": "our DFT code", "known_error": "In our tests on over 100 crystals, our DFT code's and VASP's mean charges of an element differed by 0.01 e in the median, and by about 0.3 e at most, in perchlorates, where our DFT code's match a calculation with all the electrons."}, "notes": ["A Bader charge is not an oxidation state: in a salt it's usually smaller, and in an alloy it also counts how the atoms share the space.", "Our own script averages the atoms' charges, and gives any maximum of the density on a bond between two like atoms of a non-metal or metalloid to those atoms.", "Electrons between the atoms, as in an electride, count as an atom's unless the density has a maximum there."], "structure": {"cell": {"a": 4.388, "c": 4.563}, "sites": [["La", "1a", 0, 0, 0], ["Ga", "2e", 0, 0.5, 0.5], ["Ge", "1c", 0.5, 0.5, 0]], "relaxed_in": "r²SCAN", "starting_structure": "a calculated one from the Alexandria database"}, "values": {"mean_charges_e": {"La": 1.29, "Ga": -0.29, "Ge": -0.72}, "mean_basin_volumes_Å3": {"La": 21.2, "Ga": 21.2, "Ge": 24.1}}, "ground_state": {"method": "r²SCAN", "program": "our DFT code", "energy_above_hull_meV_per_atom": 196, "magnetic_order": "none"}, "run_times": {"this_property": ["Our DFT code, r²SCAN single point with Bader charges (4 atoms, 2,420 k-points): 32 s on 4 vCPUs (Intel Xeon)."]}}